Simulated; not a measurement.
{"formula": "Sc3VNi12", "space_group": "P4/mmm", "property": "relaxed structure and formation energy", "method": {"name": "r²SCAN", "program": "dft", "known_error": "On magnetic metals in our tests, it missed measured formation enthalpies by 0.08 eV per atom and volumes by 2% on average. Its competing phases and elements may have used any of our builds. Put on one zero, their energies agreed within 0.13 meV per atom in nine of ten, but about one magnetic run in fifty ended in another state."}, "notes": ["A learned potential took the relaxation's first steps, and DFT finished it. No distortion of lower symmetry was looked for, except any that an order of spins or orbitals brings, so the crystal may be unstable against one.", "The hull is built from a list of measured and predicted phases of these elements, in the same method. Most of those were relaxed by a learned potential and then loosely by DFT, which in a few left the potential's cell as it was.", "In our tests the cohesive energies of 22 transition metals missed by 0.4 eV per atom on average, and a compound carries its elements' errors in proportion.", "The states at the Fermi level are averaged over about 0.1 eV.", "A label such as Sc1 counts that element's sites, in the structure's order.", "Our list of phases has no other structure of this formula, so none was compared."], "caution": "Some of these results are doubtful; see the notes after them.", "structure": {"cell": {"a": 3.631, "c": 14.523}, "sites": [["Sc", "1a", 0, 0, 0], ["Sc", "2g", 0, 0, 0.2535], ["V", "1b", 0, 0, 0.5], ["Ni", "1c", 0.5, 0.5, 0], ["Ni", "1d", 0.5, 0.5, 0.5], ["Ni", "2h", 0.5, 0.5, 0.2576], ["Ni", "4i", 0, 0.5, 0.1275], ["Ni", "4i", 0, 0.5, 0.3868]], "relaxed_in": "r²SCAN", "before_relaxation": {"source": "a calculated one from the Alexandria database", "space_group": "P4/mmm", "cell": {"a": 3.674, "c": 14.65}, "sites": [["Sc", "1a", 0, 0, 0], ["Sc", "2g", 0, 0, 0.2528], ["V", "1b", 0, 0, 0.5], ["Ni", "1c", 0.5, 0.5, 0], ["Ni", "1d", 0.5, 0.5, 0.5], ["Ni", "2h", 0.5, 0.5, 0.2574], ["Ni", "4i", 0, 0.5, 0.1276], ["Ni", "4i", 0, 0.5, 0.3863]]}}, "values": {"formation_energy_eV_per_atom": -0.337, "energy_above_hull_meV_per_atom": 20, "cohesive_energy_eV_per_atom": 4.87, "band_gap_eV": 0.0, "states_at_fermi_level_per_eV_per_atom": 0.46, "unenhanced_sommerfeld_coefficient_mJ_per_K2_per_mol_of_atoms": 1.09, "density_g_per_cm3": 7.72, "volume_Å3_per_atom": 11.97, "magnetic_order": "ferromagnetic", "kind_of_order_is_decided_in_this_method": false, "net_moment_μB_per_formula_unit": 1.02, "dimensions_of_bonding": 3, "is_polar": false, "nearest_neighbours_Å": {"Ni–Ni": 2.45, "V–Ni": 2.45, "Sc–Ni": 2.57}, "neighbours": {"Sc1 and Sc2": "12 Ni at 2.57 to 2.65 Å [cuboctahedron]", "V": "12 Ni (8 at 2.45 and 4 at 2.57 Å) [cuboctahedron]", "Ni1 and Ni3": "4 Sc at 2.57 Å and 8 Ni at 2.59 to 2.62 Å [cuboctahedron]", "Ni2": "8 Ni at 2.45 Å and 4 V at 2.57 Å [cuboctahedron]", "Ni4": "8 Ni (4 at 2.57, 2 at 2.59 and 2 at 2.62 Å) and 4 Sc (2 at 2.58 and 2 at 2.59 Å) [cuboctahedron]", "Ni5": "2 V at 2.45 Å, 8 Ni (2 at 2.45, 4 at 2.57 and 2 at 2.61 Å) and 2 Sc at 2.65 Å [cuboctahedron]"}, "shortest_distances_of_other_pairs_Å": {"Sc–V": 3.58, "Sc–Sc": 3.63, "V–V": 3.63}, "lowest_mixture_of_other_formulas": [{"formula": "ScNi3", "space_group": "R-3m", "share_of_atoms": 0.75, "formation_energy_eV_per_atom": -0.401, "structure_is_by_analogy": true}, {"formula": "VNi3", "space_group": "I4/mmm", "share_of_atoms": 0.25, "formation_energy_eV_per_atom": -0.223, "structure_is_from": "the Materials Project"}], "energy_above_that_mixture_meV_per_atom": 20}, "notes_on_the_results": {"notes": ["The formation energy is relative to hcp Sc (ferromagnetic in r²SCAN, unlike the real metal; the moments lower that metal by about 40 meV per Sc atom), bcc V and ferromagnetic fcc Ni.", "The relaxed crystal is itself among the listed phases, one from Alexandria.", "The magnetic order is undecided, since the lowest states are too close to rank with confidence. DFT often gives a metal weak moments that the real one lacks, so this one's may not be real."]}, "run_times": {"relaxation_and_ground_state": ["The learned potential PET-OMat, first guess at the structure, which DFT may not use (16 atoms): 14 s on 4 vCPUs (AMD EPYC).", "r²SCAN single point, 6 runs (16 atoms): from 16 s (256 k-points, light settings) to 50 s (256 k-points, spin-polarised, light settings) on 4 vCPUs, summing to 3.2 min.", "r²SCAN single point, 12 runs (spin-polarised): from 15 s (16 atoms, 256 k-points, light settings) to 2.1 min (32 atoms, 128 k-points, light settings) on 16 vCPUs (AMD EPYC), summing to 11 min.", "r²SCAN relaxation (16 atoms, 196 k-points, spin-polarised, 5 steps): 20 s on 16 vCPUs (AMD EPYC).", "r²SCAN single point with band energies (16 atoms, 1,296 k-points, bands at 130 k-points, spin-polarised): 60 s on 16 vCPUs (AMD EPYC).", "Together these used 3.6 vCPU-hours."]}}